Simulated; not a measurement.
{"fragment": "BCl3", "formula": "BCl3", "face": "Ni(111)", "about": "Part of a network of reactions for the thermal atomic layer deposition of Ni on itself. The slab was cut from the crystal at rev-vdW-DF2's lattice (a = 3.497 Å), and is 6.1 Å thick, with its lowest 50% of atoms held. It's a magnet in rev-vdW-DF2, with up to 0.7 μB on an atom, and the learned potentials that proposed its structures take no spin. In rev-vdW-DF2's tests of this slab with Cl, CO and an adatom, a finer k-mesh than the energies' moved an energy of adsorption by up to 0.01 eV (0.8%), a wider cell (where the site was the same) by 0.007 eV (0.4%), and more held layers by 0.01 eV (0.6%), where the percentages are of those energies' mean size. r²SCAN+rVV10 makes the clean slab a stronger magnet than rev-vdW-DF2 does (0.81 μB an atom against 0.65), and can stand apart on it: counted from CH₄ and H₂, it puts a C atom 0.48 eV higher, against at most 0.13 on the pure metals without spin.", "method": "Plane-wave PAW DFT. rev-vdW-DF2 made the structures and vibrations, from starts that learned potentials proposed, and r²SCAN+rVV10, optB88-vdW and RPBE are single points on those structures. optB88-vdW is close kin to rev-vdW-DF2, so their agreement shows little, and RPBE has no dispersion, so it binds large fragments too weakly. A star marks what is adsorbed. Each fragment is alone in its cell on a clean face, where a film that grows is crowded and rough. Energies are electronic, with no zero-point energy unless they say so. The slab is Ni64, with its lowest 32 atoms held, in a cell of 0.85 nm² by 22.5 Å, with a dipole correction. Its k-mesh is 2×2 shifted for structures and 3×3 shifted for energies, which are extrapolated from a Gaussian smearing of 0.2 eV. Each energy had a search for lower electronic states. rev-vdW-DF2's also tested for a magnet, and the other methods have spin only where it found one. Free molecules and solids were relaxed in rev-vdW-DF2 too, in cells and meshes of their own, and each method has one cutoff for them and the slab. Atoms count as bonded within 1.22 times the sum of their covalent radii plus 0.1 Å, and hollows of different stacking aren't told apart. Wavenumbers are with the slab held still, so by the reduced mass the stretch of a bond to one of its atoms is too low, by up to about half where that atom is much the lighter.", "search": "The learned potential PET-MAD relaxed 112 starts, which were made by docking it at random sites. It then tried 64 changes to the lowest. Another learned potential relaxed 144 more starts. DFT relaxed 5 of the proposed structures.", "known_errors": ["Against 9 binding energies of H, O and small molecules on Ru, Rh and Ir, derived from measurements, the mean absolute error was 0.33 eV (29% of the mean size) in rev-vdW-DF2, 0.49 (43%) in r²SCAN+rVV10, 0.33 (29%) in optB88-vdW and 0.29 (25%) in RPBE. In rev-vdW-DF2, all of them were too strong. RPBE's error is mostly that of NH₃ and two alkanes, which it binds too weakly or not at all. In rev-vdW-DF2, 7 differences between them of over 0.2 eV (0.61 on average) were 25% off, and 100% had the right sign. So rev-vdW-DF2 missed our pass mark (0.2 eV and 25%, with differences under 50% off and 85% right in sign). Trends between faces are barely tested. No measured case had a halogen, a precursor or a large ligand, or was on Mo or a compound.", "A random 75 early fragments were searched again, about three times as hard and from another seed. In rev-vdW-DF2 that found a state over 0.1 eV lower (3% of a mean formation energy) in 6 of them, by at most 0.8 eV. The larger ones among them had had about 50 to 65 starts on PET-MAD, where later ones have 112."], "first_starts_that_became_something_else_on_PET-MAD": {"BCl2* + Cl*": 53, "BCl* + 2 Cl*": 3}, "adsorption_energy_eV": {"reaction": "BCl3(g) → BCl3*", "rev-vdW-DF2": -1.14, "r²SCAN+rVV10": -1.55, "optB88-vdW": -1.09, "RPBE": 0.16, "range": "1.71 eV, 174% of their mean size (0.46 eV without RPBE)", "signs": "differ, but only by RPBE's"}, "formation_energy_eV": {"reaction": "3 HCl(g) + BH3(g) → BCl3* + 3 H2(g)", "rev-vdW-DF2": -3.56, "r²SCAN+rVV10": -3.96, "optB88-vdW": -3.52, "RPBE": -1.97, "range": "1.99 eV, 61% of their mean size (0.44 eV without RPBE)", "signs": "agree"}, "desorption": {"about": "Whole, by detailed balance with an ideal gas, assuming that every collision sticks with no barrier, on 15 sites a nm². It may react sooner. The adsorbate's atoms vibrate harmonically on a rigid slab, with imaginary modes and those under 50 cm⁻¹ raised to that, which understates the entropy of what is loosely bound.", "°C": [200, 300, 400], "rev-vdW-DF2_zero_point_change_on_adsorbing_eV": -0.02, "free_energy_of_adsorption_at_10_Pa_eV": {"rev-vdW-DF2": [0.06, 0.3, 0.54], "r²SCAN+rVV10": [-0.34, -0.1, 0.13], "optB88-vdW": [0.11, 0.35, 0.59]}, "log10_rate_constant_per_s": {"rev-vdW-DF2": [4.5, 6.5, 7.8], "r²SCAN+rVV10": [0.2, 2.9, 4.8], "optB88-vdW": [5.0, 6.9, 8.2], "range": [4.8, 4.0, 3.4]}, "unbound_at_this_structure_or_too_weakly_bound_for_a_rate_in": ["RPBE"]}, "in_rev-vdW-DF2": {"bonded": "Cl to 1 Ni (×3); B to 3 Ni", "bonds_to_the_slab_Å": {"Cl1–Ni(s)": [2.32], "B2–Ni(s)": [2.18, 2.19, 2.19], "Cl3–Ni(s)": [2.32], "Cl4–Ni(s)": [2.32]}, "own_bonds_Å": {"Cl1–B2": 1.9, "B2–Cl3": 1.9, "B2–Cl4": 1.9}, "bader_charge_e": -0.5, "bader_charges_e": {"Cl1": -0.57, "B2": 1.2, "Cl3": -0.57, "Cl4": -0.56}, "work_function_eV": {"clean": 5.33, "with_it": 5.09}, "d_band_centre_of_the_bonded_atoms_when_clean_eV": -1.46, "moment_of_the_cell_μB": {"clean": 41.45, "with_it": 40.87}, "largest_move_of_a_slab_atom_Å": 0.13, "wavenumbers_cm-1": "45 47 48 159 160 173 202 203 320 444 567 568", "poses_and_their_eV_above_it_on_the_structures_mesh": [["Cl to 1 Ni (×3); B to 3 Ni", 0.0], ["Cl to 1 Ni (×3); B to 1 Ni", 0.05]], "structure_Å": "Cl1 0.00 0.00 2.42; B2 0.00 1.78 1.76; Cl3 -1.54 2.66 2.42; Cl4 1.54 2.66 2.42; Ni(s) 0.00 0.32 0.12; Ni(s) -1.26 2.50 0.12; Ni(s) 1.25 2.50 0.12"}, "run_times": ["a search for a fragment's poses with the learned potential PET-MAD (68 atoms): 438 s on 16 vCPUs (Intel Xeon).", "relaxations with a learned potential, and not DFT (68 atoms): 16 s on one shared H100.", "rev-vdW-DF2 relaxation of a slab, 6 runs (64 to 68 atoms): 78 to 395 s each on 16 vCPUs (AMD EPYC, Intel Xeon).", "rev-vdW-DF2 single point on a slab, with a search for lower electronic states, 3 runs (64 to 68 atoms): 145 to 168 s each on 16 vCPUs (AMD EPYC, Intel Xeon).", "r²SCAN+rVV10 single point on a slab, with a search for lower electronic states, 2 runs (64 to 68 atoms): 422 to 550 s each on 16 vCPUs (AMD EPYC, Intel Xeon).", "optB88-vdW single point on a slab, with a search for lower electronic states, 2 runs (64 to 68 atoms): 158 to 216 s each on 16 vCPUs (AMD EPYC).", "RPBE single point on a slab, with a search for lower electronic states, 2 runs (64 to 68 atoms): 146 to 316 s each on 16 vCPUs (AMD EPYC, Intel Xeon).", "rev-vdW-DF2 force constants of an adsorbate by finite differences in the DFT code (68 atoms): 1,113 s on 16 vCPUs (Intel Xeon)."]}